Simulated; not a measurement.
{"formula": "MnCoZn", "space_group": "I4mm", "property": "electric field gradients and quadrupole couplings", "method": {"name": "r²SCAN", "program": "dft", "known_error": "In our tests on 74 crystals, none a known magnet or with a U, 83 quadrupole couplings lay typically 10% from the measured ones, but small ones can be far off, and in four salts with nearly degenerate d orbitals Fe's Mössbauer splittings were mostly 1.6 to 3 times too large."}, "notes": ["The gradients are for atoms at rest. Vzz is the tensor's principal value of largest size. A coupling is the size of eQVzz/h, for the isotope's tabulated quadrupole moment Q (Stone, IAEA, INDC(NDS)-0833, 2021).", "The gradients are those of the magnetic state, whose order, uneven filling of the orbitals or slight distortion can give a site a gradient or an asymmetry that the structure's symmetry forbids. Where it makes a site's atoms differ, the largest is given. An NQR line leaves out the hyperfine field of that order, which would split it.", "The remaining notes are on the crystal's structure and ground state.", "r²SCAN puts the magnetic metals Cr, Fe and Co too low in energy beside many of their compounds, so one that has been made can seem unstable, most of all where that element is among its competing phases.", "r²SCAN can give a metal moments that are too large, or that the real one lacks, and can choose the wrong order.", "r²SCAN's large moments on Mn made several metals' volumes over 5% too large in our tests."], "caution": "Some of these results are doubtful; see the notes after them.", "values": {"sites": {"Mn": {"Vzz_1e21_V_per_m2": 1.15, "asymmetry": 0.0, "isotope": "55Mn", "quadrupole_coupling_size_MHz": 9.22, "highest_NQR_line_MHz": 2.76}, "Co": {"Vzz_1e21_V_per_m2": 1.25, "asymmetry": 0.0, "Vzz_axis": "along c", "isotope": "59Co", "quadrupole_coupling_size_MHz": 12.7, "highest_NQR_line_MHz": 2.73}, "Zn": {"Vzz_1e21_V_per_m2": -1.98, "asymmetry": 0.0, "isotope": "67Zn", "quadrupole_coupling_size_MHz": 5.84, "highest_NQR_line_MHz": 1.75}}}, "structure": {"cell": {"a": 2.955, "c": 8.606}, "sites": [["Mn", "2a", 0, 0, 0], ["Co", "2a", 0, 0, 0.3455], ["Zn", "2a", 0, 0, 0.6846]], "relaxed_in": "r²SCAN", "starting_structure": "a calculated one from the Alexandria database"}, "ground_state": {"method": "r²SCAN", "program": "dft", "energy_above_hull_meV_per_atom": 45, "magnetic_order": "ferromagnetic", "kind_of_order_is_decided_in_this_method": false}, "notes_on_the_results": {"notes": ["By Löwdin's projections, Co's d orbitals hold 7.97 electrons, and dxy + dx²−y² − (dxz + dyz)/2 − dz² is +0.01, with z along the axis of Vzz. These counts move charge from anions to cations, so they compare only between sites with like neighbours, and to about 0.03 electron. A positive imbalance makes Vzz more positive, but uneven p orbitals, which aren't counted, often outweigh it.", "At Mn and Zn, a coarser mesh of k-points may change the gradient by up to a quarter, or by 0.04 × 10²¹ V/m² where it is small.", "The remaining notes are on the crystal's structure and ground state.", "The magnetic order is undecided, since the lowest states are too close to rank with confidence."]}, "run_times": {"this_property": ["r²SCAN single point with electric field gradients, 2 runs (3 atoms, spin-polarised): 49 s (10,800 k-points) and 88 s (26,244 k-points) on 16 vCPUs (AMD EPYC).", "r²SCAN single point (3 atoms, 6,272 k-points, spin-polarised): 91 s on 4 vCPUs (AMD EPYC).", "Together these used 43 vCPU-minutes."]}}